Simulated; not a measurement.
{"formula": "Y3Zn4Si4", "space_group": "Immm", "property": "plasma frequency and Fermi velocity", "method": {"name": "r²SCAN", "program": "The DFT code and BoltzTraP2 26.3.1", "known_error": "In our tests on 28 metals, its plasma frequencies missed the measured ones by 13% in the median and were mostly too high, most of all in the magnets Fe and FeSn, at 1.7 and 2.6 times the measured."}, "notes": ["BoltzTraP2 interpolated the bands from 507 irreducible k-points. The sums over the Fermi surface are at 300 K, without spin–orbit coupling. The plasma frequency is Drude's, unscreened. All electrons are taken to have one mean free path λ, which isn't calculated. Correlations that make electrons heavier are left out."], "structure": {"cell": {"a": 4.044, "b": 4.077, "c": 24.423}, "sites": [["Y", "2a", 0, 0, 0], ["Y", "4j", 0.5, 0, 0.3567], ["Zn", "4i", 0, 0, 0.2503], ["Zn", "4j", 0.5, 0, 0.0943], ["Si", "4i", 0, 0, 0.4524], ["Si", "4j", 0.5, 0, 0.1898]], "relaxed_in": "r²SCAN", "starting_structure": "a calculated one from the Open Quantum Materials Database"}, "values": {"plasma_frequency_eV": 3.71, "rms_fermi_velocity_1e5_m_per_s": 6.1, "resistivity_times_mean_free_path_1e-16_ohm_m2": 23.2, "lowest_plasma_frequency_eV": 3.32, "highest_plasma_frequency_eV": 3.95, "resistivity_times_mean_free_path_along_best_axis_1e-16_ohm_m2": 21.8, "resistivity_times_mean_free_path_along_worst_axis_1e-16_ohm_m2": 26.6}, "ground_state": {"method": "r²SCAN", "program": "dft", "energy_above_hull_meV_per_atom": 7, "magnetic_order": "none"}, "notes_on_the_results": {"notes": ["The plasma frequency is 3.95 eV along c, 3.82 along b and 3.32 along a, with a root mean square of 3.71. On their own k-mesh, these sums have 0.26 states per eV and atom at the Fermi level.", "The resistivity times λ is 21.8 × 10⁻¹⁶ Ω m² along c, 21.9 along b and 26.6 along a, with a harmonic mean of 23.2."]}, "run_times": {"this_property": ["r²SCAN single point with band energies, 5 runs (11 atoms, 240 k-points): from 8 s (bands at 86 k-points) to 20 s (bands at 507 k-points) on 16 vCPUs (AMD EPYC), summing to 79 s.", "BoltzTraP2, band interpolation and Boltzmann transport, 3 runs (11 atoms, 4 bands): from 3 s (86 irreducible k-points) to 6 s (507 irreducible k-points) on 4 vCPUs (AMD EPYC), summing to 12 s.", "Together these used 22 vCPU-minutes."]}}